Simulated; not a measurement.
{"step": "C2H4* + O* → CH2CH* + OH*", "face": "Ru(10-15)", "about": "Part of a network of reactions for the thermal atomic layer deposition of Ru on itself. The slab was cut from the crystal at rev-vdW-DF2's lattice (a = 2.711, c = 4.276 Å), and is 7.2 Å thick, with its lowest 50% of atoms held. It has narrow (0001) terraces, between steps of both close-packed sorts. In rev-vdW-DF2's tests of this slab with Cl, CO and an adatom, a finer k-mesh than the energies' moved an energy of adsorption by up to 0.01 eV (0.6%), a wider cell (where the site was the same) by 0.01 eV (0.6%), and more held layers by 0.13 eV (7.0%), where the percentages are of those energies' mean size.", "method": "Plane-wave PAW DFT in our DFT code. rev-vdW-DF2 made the structures and vibrations, from starts that learned potentials proposed, and r²SCAN+rVV10, optB88-vdW and RPBE are single points on those structures. optB88-vdW is close kin to rev-vdW-DF2, so their agreement shows little, and RPBE has no dispersion, so it binds large fragments too weakly. A star marks what is adsorbed. Each fragment is alone in its cell on a clean face, where a film that grows is crowded and rough. Energies are electronic, with no zero-point energy unless they say so. The slab is Ru80, with its lowest 40 atoms held, in a cell of 1.35 nm² by 22.5 Å, with a dipole correction. Its k-mesh is 2×2 shifted for structures and 3×3 for energies, which are extrapolated from a Gaussian smearing of 0.2 eV. Each energy had a search for lower electronic states. rev-vdW-DF2's also tested for a magnet, and the other methods have spin only where it found one. Wavenumbers are with the slab held still, so by the reduced mass the stretch of a bond to one of its atoms is too low, by up to about half where that atom is much the lighter. Reactants and products are each at their lowest found, and apart, from runs that aren't among those timed here. Atoms count as bonded within 1.22 times the sum of their covalent radii plus 0.1 Å, and hollows of different stacking aren't told apart.", "search": "The learned potential PET-MAD began 18 scans and 40 guesses with the bonds half made, and refined the lowest, which it also tried at 24 other places. Another learned potential climbed from 32 copies of the lowest tops. DFT tried 4 of the lowest paths, and a lower one may exist. Moves between sites and conformers are taken to be faster than the step. One calculator jumped between all these structures, which is the likely cause of any warning on its trajectory's energy.", "known_errors": ["Against 15 barriers of small molecules on Ru, Rh, Ir and NiAl, derived from measurements (three are those of functionals that match molecular beams, one of them RPBE), the mean absolute error was 0.41 eV (46% of the mean size) in rev-vdW-DF2, 0.50 (55%) in r²SCAN+rVV10, 0.35 (39%) in optB88-vdW and 0.16 (18%) in RPBE. On average rev-vdW-DF2 put the 7 from the gas 0.56 eV (77%) too low, the 5 splittings on the surface 0.29 eV (31%) too low and the 3 recombinations 0.28 eV (22%) too high. In rev-vdW-DF2, 29 differences between them of over 0.2 eV (0.87 on average) were 58% off, and 86% had the right sign. So rev-vdW-DF2 missed our pass mark (0.2 eV and 25%, with differences under 50% off and 85% right in sign). RPBE met it. Trends between faces are barely tested. No measured case had a halogen, a precursor or a large ligand, or was on Mo or a silicide.", "A random 162 steps were searched again on PET-MAD alone, about three times as hard and from another seed. In rev-vdW-DF2 its top was over 0.1 eV lower (about 14% of a typical barrier) in 24, and that much higher in 11. Only 10 of the lower ones were converged saddles that lead to the products, and those were at most 0.5 eV lower.", "As a test of the program alone, VASP made r²SCAN+rVV10 single points on the same structures for 1099 steps of smaller fragments without spin. Its barriers differed from our DFT code's by a mean 0.004 eV (0.6% of their mean size), and by at most 0.03."], "outcome": "The top is a saddle that was converged on DFT's forces, with a negative curvature along its mode. DFT relaxations from its two sides gave the structures before and after it. Those could stop at 0.05 eV/Å, so either may be a shelf and no true minimum.", "top_above_the_reactants_eV": {"rev-vdW-DF2": 1.68, "r²SCAN+rVV10": 1.78, "optB88-vdW": 1.72, "RPBE": 1.67, "range": "0.11 eV, 6% of their mean size (0.10 eV without RPBE)"}, "reaction_energy_eV": {"rev-vdW-DF2": 0.32, "r²SCAN+rVV10": 0.27, "optB88-vdW": 0.49, "RPBE": 0.64, "range": "0.37 eV, 86% of their mean size (0.22 eV without RPBE)", "signs": "agree"}, "rates": {"about": "By transition-state theory, at kT/h over the highest in free energy of the top and the two sides, with no tunnelling, diffusion or count of equivalent paths. Where two fragments meet, a constant is per site, and is to be multiplied by both coverages. The adsorbate's atoms vibrate harmonically on a rigid slab, with imaginary modes and those under 50 cm⁻¹ raised to that, which understates the entropy of what is loosely bound.", "°C": [200, 300, 400], "forward": {"rev-vdW-DF2_zero_point_change_to_the_top_eV": -0.14, "rev-vdW-DF2_prefactor_over_the_top_at_300_°C_per_s": "7.6e+12", "log10_rate_constant_per_s": {"rev-vdW-DF2": [-3.6, -0.7, 1.4], "r²SCAN+rVV10": [-4.7, -1.6, 0.6], "optB88-vdW": [-4.0, -1.0, 1.1], "RPBE": [-3.5, -0.5, 1.5], "range": [1.2, 1.1, 0.9], "range_without_RPBE": [1.1, 0.9, 0.8]}}, "backward": {"rev-vdW-DF2_zero_point_change_to_the_top_eV": -0.02, "rev-vdW-DF2_prefactor_over_the_top_at_300_°C_per_s": "1.3e+13", "log10_rate_constant_per_s": {"rev-vdW-DF2": [-1.2, 1.3, 3.1], "r²SCAN+rVV10": [-2.9, 0.0, 1.9], "optB88-vdW": [0.2, 2.5, 4.1], "RPBE": [2.3, 4.3, 5.6], "range": [5.2, 4.3, 3.7], "range_without_RPBE": [3.1, 2.5, 2.2]}}}, "in_rev-vdW-DF2": {"apart": {"C2H4*": "C to 1 Ru; C to 2 Ru", "O*": "O to 2 Ru", "CH2CH*": "C to 3 Ru; H to 1 Ru (×2); C to 2 Ru", "OH*": "O to 2 Ru"}, "along_the_path": {"before": {"eV_against_the_top_on_the_structures_mesh": -1.5, "parting_C4–H6_Å": 1.09, "forming_H6–O7_Å": 4.59, "bonded": "C to 2 Ru; C to 1 Ru; O to 2 Ru"}, "top": {"eV_against_the_top_on_the_structures_mesh": 0.0, "parting_C4–H6_Å": 1.52, "forming_H6–O7_Å": 1.29, "bonded": "C to 1 Ru; C to 2 Ru; H to 1 Ru; O to 2 Ru"}, "after": {"eV_against_the_top_on_the_structures_mesh": -1.05, "parting_C4–H6_Å": 2.97, "forming_H6–O7_Å": 0.97, "bonded": "C to 1 Ru; C to 2 Ru; O to 2 Ru"}}, "at_the_top": {"bonds_to_the_slab_Å": {"C1–Ru(s)": [2.19], "C4–Ru(s)": [2.15, 2.21], "H6–Ru(s)": [1.85], "O7–Ru(s)": [1.95, 2.09]}, "own_bonds_Å": {"C1–H2": 1.09, "C1–H3": 1.1, "C1–C4": 1.42, "C4–H5": 1.1}, "bader_charge_e": -0.92, "bader_charges_e": {"C1": -0.14, "H2": 0.05, "H3": 0.04, "C4": -0.39, "H5": 0.05, "H6": 0.38, "O7": -0.91}, "work_function_eV": {"clean": 4.87, "with_it": 4.84}, "d_band_centre_of_the_bonded_atoms_when_clean_eV": -1.32, "largest_move_of_a_slab_atom_Å": 0.11, "wavenumbers_cm-1": "1619i 84 131 198 265 324 379 450 515 611 761 858 878 997 1164 1210 1420 1502 2993 3009 3073", "structure_Å": "C1 0.00 0.00 1.91; H2 -1.07 0.12 1.72; H3 0.26 -0.77 2.64; C4 0.91 1.06 1.66; H5 1.87 1.08 2.20; H6 0.47 2.51 1.78; O7 0.23 3.73 1.44; Ru(s) 0.89 -0.31 -0.07; Ru(s) 0.61 2.32 -0.06; Ru(s) 0.29 4.98 -0.06"}}, "run_times": ["a search for a fragment's poses with the learned potential PET-MAD (86 atoms): 293 s on 16 vCPUs (Intel Xeon).", "a search for a step's saddles with the learned potential PET-MAD (87 atoms): 466 s on 16 vCPUs (Intel Xeon).", "rev-vdW-DF2 search for a saddle and its ends in our DFT code, with the learned potential PET-MAD choosing the steps, 2 runs (87 atoms): 870 to 1,943 s each on 16 vCPUs (Intel Xeon).", "rev-vdW-DF2 relaxation of a slab in our DFT code (80 atoms): 45 s on 16 vCPUs (AMD EPYC).", "rev-vdW-DF2 single point on a slab in our DFT code, with a search for lower electronic states, 3 runs (80 to 87 atoms): 29 to 959 s each on 16 vCPUs (AMD EPYC, Intel Xeon).", "r²SCAN+rVV10 single point on a slab in our DFT code, with a search for lower electronic states, 2 runs (80 to 87 atoms): 156 to 204 s each on 16 vCPUs (AMD EPYC).", "optB88-vdW single point on a slab in our DFT code, with a search for lower electronic states, 2 runs (80 to 87 atoms): 54 to 131 s each on 16 vCPUs (AMD EPYC, Intel Xeon).", "RPBE single point on a slab in our DFT code, with a search for lower electronic states, 2 runs (80 to 87 atoms): 37 to 60 s each on 16 vCPUs (AMD EPYC).", "searches for saddles and their ends with a learned potential, and not DFT (87 atoms): 21 s on one shared H100.", "rev-vdW-DF2 force constants of an adsorbate by finite differences in our DFT code, 2 runs (87 atoms): 623 to 727 s each on 16 vCPUs (Intel Xeon)."]}